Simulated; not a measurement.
{"formula": "Cs2CeY2S6", "space_group": "C2/m", "property": "spin–orbit splittings at the band edges", "method": {"name": "r²SCAN with spin–orbit coupling", "program": "dft", "known_error": "In our tests on 11 semiconductors with no atom heavier than tellurium, r²SCAN's split-off energies were typically 5% under the measured ones (in Carrier and Wei, arXiv:cond-mat/0403409), while its gaps are usually too narrow, and its spin splittings have had only one test against measurement (Sakano et al., arXiv:1205.3005)."}, "notes": ["The bands, and so the gap, were made self-consistent with spin–orbit coupling, with no atom moved.", "The crystal has an inversion, which with time reversal keeps every level twofold, so no band's spins are split.", "The remaining notes are on the crystal's structure and ground state.", "r²SCAN leaves the 4f electron of trivalent Ce at the Fermi level, which can make an insulator a metal. A partly filled 4f shell has several states in r²SCAN, and a calculation can end in one that is up to 0.1 eV per atom above the lowest.", "The gap in r²SCAN+rVV10 is typically 20 to 30% too narrow, by our tests."], "caution": "The crystal's structure or ground state is in some doubt; see the notes after the results.", "structure": {"cell": {"a": 6.973, "b": 12.089, "c": 8.49, "beta": 106.09}, "sites": [["Cs", "4g", 0, 0.1679, 0], ["Ce", "2c", 0, 0, 0.5], ["Y", "4h", 0, 0.3336, 0.5], ["S", "4i", 0.2704, 0, 0.3211], ["S", "8j", 0.2254, 0.1661, 0.6788]], "relaxed_in": "r²SCAN+rVV10", "starting_structure": "a calculated one from the Alexandria database"}, "values": {"r²SCAN_gap_without_the_coupling_eV": 1.51, "r²SCAN_gap_with_the_coupling_eV": 1.41, "valence_top_at": "Γ", "conduction_bottom_at": "Γ", "valence_spin_splitting_meV": 0, "valence_spin_splitting_coefficient_α_eV_Å": 0, "conduction_spin_splitting_meV": 0, "conduction_spin_splitting_coefficient_α_eV_Å": 0}, "ground_state": {"method": "r²SCAN+rVV10", "program": "dft", "energy_above_hull_meV_per_atom": 17, "magnetic_order": "none"}, "notes_on_the_results": {"notes": ["Without the coupling, neither edge is a threefold level that lies clear of the other bands, so no split-off energy is given.", "The remaining notes are on the crystal's structure and ground state.", "Its Ce comes out tetravalent, with no moment, which is doubtful in a compound without N, O, F or Cl: in our tests Ce was trivalent in all 30 such compounds that had a gap and a measured structure, though most of their formulas ask for that. So the real crystal, if it exists, may have moments on Ce, and then a narrower gap or none, whatever the method's usual error."]}, "run_times": {"this_property": ["r²SCAN single point, 2 runs (11 atoms): 13 s (30 k-points) and 13 s (108 k-points) on 4 vCPUs.", "r²SCAN single point with band energies (11 atoms, 30 k-points, bands at 77 k-points): 10 s on 16 vCPUs (AMD EPYC).", "r²SCAN single point with band energies (11 atoms, 30 k-points, bands at 37 k-points): 34 s on 4 vCPUs (Intel Xeon).", "r²SCAN+SOC single point with band energies (11 atoms, 30 k-points, with a search for the band edges over many further k-points): 17 s on 16 vCPUs (AMD EPYC).", "Together these used 11 vCPU-minutes."]}}